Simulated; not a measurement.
{"step": "IrCp(CO)2* → Ir(cyclo[CCHCHCHCH])(CO)2* + H*", "covered_by": "(Cp)*, 2 in the cell, or 1.2 a nm²", "abbreviations": {"Cp": "cyclopentadienyl, C5H5"}, "face": "Ir(111)", "about": "Part of a network of reactions for the thermal atomic layer deposition of Ir on itself. The slab was cut from the crystal at rev-vdW-DF2's lattice (a = 3.859 Å), and is 11.1 Å thick, with its lowest 67% of atoms held. In rev-vdW-DF2's tests of this slab with Cl, CO and an adatom, a finer k-mesh than the energies' moved an energy of adsorption by up to 0.02 eV (1.0%), a wider cell (where the site was the same) by 0.05 eV (2.3%), and more held layers by 0.06 eV (2.9%), where the percentages are of those energies' mean size.", "method": "Plane-wave PAW DFT in our DFT code. rev-vdW-DF2 made the structures and vibrations, from starts that learned potentials proposed, and r²SCAN+rVV10, optB88-vdW and RPBE are single points on those structures. optB88-vdW is close kin to rev-vdW-DF2, so their agreement shows little. RPBE has no dispersion, so it binds large fragments too weakly, to the slab and to each other. A star marks what is adsorbed. Energies are electronic, with no zero-point energy unless they say so. PET-MAD ran with D3 dispersion. The slab is Ir150, with its lowest 100 atoms held, in a cell of 1.61 nm² by 27.5 Å, with a dipole correction. Its k-mesh is 2×2 shifted for structures and 3×3 shifted for energies, which are extrapolated from a Gaussian smearing of 0.2 eV. Each energy had a search for lower electronic states. rev-vdW-DF2's also tested for a magnet, and the other methods have spin only where it found one. In a bond or a structure the slab's atoms are marked (s) and the layer's (l), and z is from the slab's highest atom under the layer alone. Atoms count as bonded within 1.22 times the sum of their covalent radii plus 0.1 Å, and hollows of different stacking aren't told apart. Wavenumbers are with the slab held still, so by the reduced mass the stretch of a bond to one of its atoms is too low, by up to about half where that atom is much the lighter. The layer is held still too, so the stretch of a heavy atom's bond to one of its light atoms can be several times too low. The layer's copies are spectators, and whatever the equation names is added to them. Every structure has that same count, which stay whole on the slab but are arranged anew, and its energy is taken against the layer alone, as its own search arranged it, which needn't be the lowest way. What is added can squeeze the spectators into the rest of a small cell, which can cost more than on a wide face at this coverage. Only a metal atom that is added, bare or in a complex, may bond to spectators, and not if one of its ligands is their like. Any other bond to one counts as another species, and so as another step. Whether such a layer would form, or last at a process's temperature, isn't tested here. Each reactant and product is at its lowest found, in a cell of its own with the whole layer. But IrCp(CO)2* was sought by landing the free molecule, so a lower form may lie behind a barrier. A path may pass through such a form, and the values still count from the given one.", "the_layer_alone_in_rev-vdW-DF2": {"copies_by_their_bonds": {"C to 1 Ir (×5)": 2}}, "search": "The learned potential PET-MAD began 18 scans and 40 guesses with the bonds half made, tried tops in 64 further arrangements of the spectators, and refined the lowest. DFT tried 3 of its lowest paths, and a lower one may exist. Moves between sites, of the spectators too, are taken to be faster than the step.", "known_errors": ["Against 15 barriers of small molecules on Ru, Rh, Ir and NiAl, derived from measurements (three are those of functionals that match molecular beams, one of them RPBE), the mean absolute error was 0.41 eV (46% of the mean size) in rev-vdW-DF2, 0.50 (55%) in r²SCAN+rVV10, 0.35 (39%) in optB88-vdW and 0.16 (18%) in RPBE. On average rev-vdW-DF2 put the 7 from the gas 0.56 eV (77%) too low, the 5 splittings on the surface 0.29 eV (31%) too low and the 3 recombinations 0.28 eV (22%) too high. In rev-vdW-DF2, 29 differences between them of over 0.2 eV (0.87 on average) were 58% off, and 86% had the right sign. So rev-vdW-DF2 missed our pass mark (0.2 eV and 25%, with differences under 50% off and 85% right in sign). RPBE met it. Trends between faces are barely tested. No measured case had a halogen, a precursor or a large ligand, or was on Mo or a silicide.", "In all 26 whole reactions that were checked against tabulated enthalpies (of metal halides, carbonyls and RuO₄), all four methods put the way from the gaseous precursor to the film too far uphill, by a mean 1.6 to 1.9 eV a molecule (47% to 57% of the mean size). Their spread doesn't show this error, and how it's shared among the steps is unknown.", "That check is of clean faces. Among spectators only two values were checked, water's binding among O on Ru and CO's barrier to burning among O on Rh (with 0.44 of a layer, against the measured 0.5), and the mean absolute error was 0.18 eV (20% of the mean size) in rev-vdW-DF2, 0.33 (37%) in r²SCAN+rVV10, 0.18 (21%) in optB88-vdW and 0.27 (30%) in RPBE. These are too few for a pass.", "A lower arrangement may exist. A fragment that is no step's reactant has seldom had such a start.", "Of 161 random states and tops on covered faces, a search twice as long from another seed found one lower by over 0.1 eV for 29 (18%), by 1.12 eV at most, and only a higher one for 25. It found one for 1 of the 2 that had none.", "In 14 random cases with no spin in the narrower cells, VASP's r²SCAN+rVV10 gave the saddles' heights over their two ends within 0.008 eV of this program's on average (1.0% of their mean size), and 0.04 eV at worst."], "outcome": "The top is a saddle that was converged on DFT's forces, with a negative curvature along its mode. DFT relaxations from its two sides gave the structures before and after it. Those could stop at 0.05 eV/Å, so either may be a shelf and no true minimum.", "top_above_the_reactants_eV": {"covered": {"rev-vdW-DF2": 0.74, "r²SCAN+rVV10": 0.66, "optB88-vdW": 0.85, "RPBE": 0.72, "range": "0.19 eV, 26% of their mean size (0.19 eV without RPBE)"}, "clean": {"rev-vdW-DF2": 0.69, "r²SCAN+rVV10": 0.62, "optB88-vdW": 0.8, "RPBE": 0.69}}, "top_above_the_free_molecule_eV": {"covered": {"rev-vdW-DF2": -2.6, "r²SCAN+rVV10": -3.17, "optB88-vdW": -2.43, "RPBE": -0.36, "range": "2.81 eV, 131% of their mean size (0.74 eV without RPBE)", "signs": "agree"}, "clean": {"rev-vdW-DF2": -2.86, "r²SCAN+rVV10": -3.46, "optB88-vdW": -2.65, "RPBE": -0.68}}, "rise_of_the_top_from_the_clean_face_eV": {"rev-vdW-DF2": 0.26, "r²SCAN+rVV10": 0.29, "optB88-vdW": 0.21, "RPBE": 0.32, "range": "0.11 eV, 41% of their mean size (0.08 eV without RPBE)", "signs": "agree"}, "entrance": "PET-MAD pressed the molecule through the layer onto the slab and lifted it off in several ways, and DFT relaxed only the highest point of the lowest one or two, with the height of its centre held and springs that keep its bonds from stretching far, which can raise it. A point whose layer then moved by over 0.8 Å is passed over, so the easiest way in may be lower. It lay 4.0 Å from the slab, and at -0.31 eV against the free molecule in rev-vdW-DF2. So no clear barrier over the gas was seen, but the potential may hide one further in.", "rates": {"about": "By transition-state theory, at kT/h over the highest in free energy of the top and the two sides, with no tunnelling, diffusion or count of equivalent paths. Where two fragments meet, a constant is per site, and is to be multiplied by both coverages. The adsorbate's atoms vibrate harmonically on a rigid slab, with imaginary modes and those under 50 cm⁻¹ raised to that, which understates the entropy of what is loosely bound. They leave out the layer's own vibrations and the entropy of its arrangements. The products apart have no energy here, so no rise to them is counted.", "°C": [200, 300, 400], "forward": {"rev-vdW-DF2_zero_point_change_to_the_top_eV": -0.14, "rev-vdW-DF2_prefactor_over_the_top_at_300_°C_per_s": "1.1e+13", "log10_rate_constant_per_s": {"rev-vdW-DF2": [6.5, 7.7, 8.6], "r²SCAN+rVV10": [7.4, 8.5, 9.2], "optB88-vdW": [5.3, 6.7, 7.8], "RPBE": [6.8, 7.9, 8.8], "range": [2.1, 1.8, 1.4], "range_without_RPBE": [2.1, 1.8, 1.4]}}, "from_the_gas": {"about": "Of an ideal gas that is trapped at every collision, and then either leaves or takes this step, on 15 sites a nm². It assumes a free way to where the path begins, which may be a ready hole in the layer, so the real chance may be orders of magnitude lower.", "collisions_per_site_and_s_at_10_Pa": [4600.0, 4100.0, 3800.0], "log10_chance_per_collision_if_the_way_in_is_free": {"rev-vdW-DF2": [0.0, 0.0, 0.0], "r²SCAN+rVV10": [0.0, 0.0, 0.0], "optB88-vdW": [0.0, 0.0, 0.0], "RPBE": [-1.2, -2.0, -2.5], "range": [1.2, 2.0, 2.5], "range_without_RPBE": [0.0, 0.0, 0.0]}}}, "in_rev-vdW-DF2": {"apart": {"IrCp(CO)2*": "Ir to 3 Ir; C to 1 Ir (×5)", "H*": "H to 1 Ir"}, "along_the_path": {"before": {"eV_against_the_top_on_the_structures_mesh": -0.08, "parting_C4–H5_Å": 1.16, "bonded": "Ir to 3 Ir; C to 1 Ir (×3); C to 2 Ir; H to 1 Ir"}, "top": {"eV_against_the_top_on_the_structures_mesh": 0.0, "parting_C4–H5_Å": 1.43, "bonded": "Ir to 3 Ir; C to 1 Ir (×3); C to 2 Ir; H to 1 Ir"}, "after": {"eV_against_the_top_on_the_structures_mesh": -0.5, "parting_C4–H5_Å": 2.65, "bonded": "Ir to 3 Ir; C to 1 Ir (×3); C to 2 Ir; H to 3 Ir"}}, "at_the_top": {"bonds_to_the_slab_Å": {"Ir1–Ir(s)": [2.57, 2.66, 2.84], "C2–Ir(s)": [2.15], "C4–Ir(s)": [2.06, 2.27], "H5–Ir(s)": [1.68], "C6–Ir(s)": [2.33], "C14–Ir(s)": [1.99]}, "own_bonds_Å": {"C2–C4": 1.49, "C4–C6": 1.44, "Ir1–C8": 2.12, "C6–C8": 1.47, "Ir1–C10": 2.17, "C2–C10": 1.5, "C8–C10": 1.46, "Ir1–C12": 1.85, "C12–O13": 1.16, "Ir1–C14": 2.08, "C14–O15": 1.19}, "bader_charge_e": -0.33, "bader_charges_e": {"Ir1": 0.47, "C2": -0.08, "C4": -0.19, "C6": -0.08, "C8": -0.09, "C10": -0.09, "C12": 0.92, "O13": -1.12, "C14": 0.81, "O15": -1.11}, "work_function_eV": {"the_layer_alone": 4.5, "with_it": 4.33}, "wavenumbers_cm-1": "673i 51 67 67 72 92 148 158 215 222 286 306 370 411 423 444 456 482 513 526 556 593 616 753 774 798 828 849 914 943 960 997 1033 1141 1197 1260 1278 1321 1766 1880 1959 2968 3072 3081 3092", "to_the_nearest_spectators_Å": ["H7–H(l) 2.44", "H5–H(l) 2.54"], "structure_Å": "Ir1 0.00 0.00 2.02; C2 -3.04 -0.61 1.98; H3 -3.93 -1.12 2.39; C4 -3.22 0.81 1.59; H5 -4.58 1.27 1.62; C6 -2.27 1.64 2.28; H7 -2.38 2.72 2.39; C8 -1.53 0.81 3.24; H9 -1.20 1.19 4.20; C10 -1.87 -0.58 2.94; H11 -1.78 -1.37 3.68; C12 0.99 -0.97 3.24; O13 1.62 -1.63 3.96; C14 1.20 1.70 1.98; O15 1.60 2.46 2.80; Ir(s) -0.27 -1.19 -0.24; Ir(s) -1.61 1.28 0.07; Ir(s) 1.16 1.33 0.03; Ir(s) -2.97 -1.18 -0.09; Ir(s) -4.40 1.26 -0.05; H(l) -0.93 4.69 2.41; H(l) -5.44 3.48 2.56"}}, "doubts": ["Some of these results are doubtful; see the notes after them."], "notes_on_the_results": {"doubts": ["IrCp(CO)2* has a ring that lies on the surface, and holds its Ir by only one carbon, so it's well on the way to splitting.", "IrCp(CO)2* on the clean face has a ring that lies on the slab, and holds its Ir by only one carbon, so it's well on the way to splitting."]}, "run_times": ["a search for a fragment's layers with the learned potential PET-MAD (230 atoms): 4,885 s on 16 vCPUs (AMD EPYC).", "anneals by molecular dynamics, and relaxations with a learned potential, and not DFT (170 atoms): 148 s on one shared H100.", "relaxations with a learned potential, and not DFT (170 atoms): 1 s on one shared H100.", "rev-vdW-DF2 relaxation of a slab in our DFT code, 4 runs (170 atoms): 290 to 382 s each on 16 vCPUs (AMD EPYC).", "a run of our DFT code that needed more memory, 3 runs (170 to 185 atoms): 253 to 360 s each on 16 vCPUs (AMD EPYC).", "rev-vdW-DF2 single point on a slab in our DFT code, with a search for lower electronic states, 3 runs (170 to 185 atoms): 761 to 1,613 s each on 32 vCPUs (AMD EPYC, Intel Xeon).", "a search for a fragment's poses with the learned potential PET-MAD (165 atoms): 2,507 s on 16 vCPUs (AMD EPYC).", "a search for a step's saddles with the learned potential PET-MAD, 2 runs (165 to 185 atoms): 1,190 to 2,900 s each on 16 vCPUs (AMD EPYC).", "a search for a fragment's poses among spectators with the learned potential PET-MAD (185 atoms): 3,003 s on 16 vCPUs (Intel Xeon).", "rev-vdW-DF2 search for a saddle and its ends in our DFT code, with the learned potential PET-MAD choosing the steps (185 atoms): 3,060 s on 16 vCPUs (Intel Xeon).", "r²SCAN+rVV10 single point on a slab in our DFT code, with a search for lower electronic states, 2 runs (170 to 185 atoms): 979 to 1,124 s each on 16 vCPUs (AMD EPYC, Intel Xeon).", "optB88-vdW single point on a slab in our DFT code, with a search for lower electronic states, 2 runs (170 to 185 atoms): 269 to 434 s each on 16 vCPUs (AMD EPYC, Intel Xeon).", "RPBE single point on a slab in our DFT code, with a search for lower electronic states, 2 runs (170 to 185 atoms): 190 to 521 s each on 16 vCPUs (AMD EPYC, Intel Xeon).", "rev-vdW-DF2 single point on a slab in our DFT code, with a search for lower electronic states (170 atoms): 138 s on 16 vCPUs (AMD EPYC).", "rev-vdW-DF2 force constants of an adsorbate by finite differences in our DFT code, 3 runs (185 atoms): 1,919 to 5,107 s each on 16 vCPUs (AMD EPYC, Intel Xeon)."]}